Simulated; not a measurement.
{"fragment": "HCOOH", "formula": "CH2O2", "covered_by": "(EtCp)*, 3 in the cell, or 1.6 a nm²", "abbreviations": {"EtCp": "ethylcyclopentadienyl, C7H9"}, "face": "Ir(211)", "about": "Part of a network of reactions for the thermal atomic layer deposition of Ir on itself. The slab was cut from the crystal at rev-vdW-DF2's lattice (a = 3.859 Å), and is 8.5 Å thick, with its lowest 50% of atoms held. It has (111) terraces three atoms wide, between (100) steps. In rev-vdW-DF2's tests of this slab with Cl, CO and an adatom, a finer k-mesh than the energies' moved an energy of adsorption by up to 0.008 eV (0.4%), a wider cell (where the site was the same) by 0.009 eV (0.5%), and more held layers by 0.02 eV (1.2%), where the percentages are of those energies' mean size.", "method": "Plane-wave PAW DFT in our DFT code. rev-vdW-DF2 made the structures and vibrations, from starts that learned potentials proposed, and r²SCAN+rVV10, optB88-vdW and RPBE are single points on those structures. optB88-vdW is close kin to rev-vdW-DF2, so their agreement shows little. RPBE has no dispersion, so it binds large fragments too weakly, to the slab and to each other. A star marks what is adsorbed. Energies are electronic, with no zero-point energy unless they say so. PET-MAD ran with D3 dispersion. The slab is Ir120, with its lowest 60 atoms held, in a cell of 1.82 nm² by 25 Å, with a dipole correction. Its k-mesh is 2×2 shifted for structures and 2×2 shifted for energies, which are extrapolated from a Gaussian smearing of 0.2 eV. Each energy had a search for lower electronic states. rev-vdW-DF2's also tested for a magnet, and the other methods have spin only where it found one. In a bond or a structure the slab's atoms are marked (s) and the layer's (l), and z is from the slab's highest atom under the layer alone. Atoms count as bonded within 1.22 times the sum of their covalent radii plus 0.1 Å, and hollows of different stacking aren't told apart. Wavenumbers are with the slab held still, so by the reduced mass the stretch of a bond to one of its atoms is too low, by up to about half where that atom is much the lighter. The layer is held still too, so the stretch of a heavy atom's bond to one of its light atoms can be several times too low. The layer's copies are spectators, and whatever the equation names is added to them. Every structure has that same count, which stay whole on the slab but are arranged anew, and its energy is taken against the layer alone, as its own search arranged it, which needn't be the lowest way. What is added can squeeze the spectators into the rest of a small cell, which can cost more than on a wide face at this coverage. Only a metal atom that is added, bare or in a complex, may bond to spectators, and not if one of its ligands is their like. Any other bond to one counts as another species, and so as another step. Whether such a layer would form, or last at a process's temperature, isn't tested here.", "the_layer_alone_in_rev-vdW-DF2": {"copies_by_their_bonds": {"C to 1 Ir (×5)": 2, "C to 1 Ir (×4)": 1}}, "known_errors": ["Against 9 binding energies of H, O and small molecules on Ru, Rh and Ir, derived from measurements, the mean absolute error was 0.33 eV (29% of the mean size) in rev-vdW-DF2, 0.49 (43%) in r²SCAN+rVV10, 0.33 (29%) in optB88-vdW and 0.29 (25%) in RPBE. In rev-vdW-DF2, all of them were too strong. RPBE's error is mostly that of NH₃ and two alkanes, which it binds too weakly or not at all. In rev-vdW-DF2, 7 differences between them of over 0.2 eV (0.61 on average) were 25% off, and 100% had the right sign. So rev-vdW-DF2 missed our pass mark (0.2 eV and 25%, with differences under 50% off and 85% right in sign). Trends between faces are barely tested. No measured case had a halogen, a precursor or a large ligand, or was on Mo or a compound.", "That check is of clean faces. Among spectators only two values were checked, water's binding among O on Ru and CO's barrier to burning among O on Rh (with 0.44 of a layer, against the measured 0.5), and the mean absolute error was 0.18 eV (20% of the mean size) in rev-vdW-DF2, 0.33 (37%) in r²SCAN+rVV10, 0.18 (21%) in optB88-vdW and 0.27 (30%) in RPBE. These are too few for a pass.", "A lower arrangement may exist. A fragment that is no step's reactant has seldom had such a start.", "Of 161 random states and tops on covered faces, a search twice as long from another seed found one lower by over 0.1 eV for 29 (18%), by 1.12 eV at most, and only a higher one for 25. It found one for 1 of the 2 that had none.", "In 14 random cases with no spin in the narrower cells, VASP's r²SCAN+rVV10 gave the saddles' heights over their two ends within 0.008 eV of this program's on average (1.0% of their mean size), and 0.04 eV at worst."], "search": "The learned potential PET-MAD relaxed 66 starts, and then 32 changes to the lowest. Some were set aside, as it broke up (6 starts). Another learned potential relaxed the lowest again. DFT relaxed 4 of the proposed structures.", "reaction": "HCOOH(g) → HCOOH*", "its_energy_eV": {"covered": {"rev-vdW-DF2": -1.09, "r²SCAN+rVV10": -1.31, "optB88-vdW": -1.12, "RPBE": -0.31, "range": "1.00 eV, 104% of their mean size (0.22 eV without RPBE)", "signs": "agree"}, "clean": {"rev-vdW-DF2": -1.11, "r²SCAN+rVV10": -1.35, "optB88-vdW": -1.12, "RPBE": -0.47}}, "rise_from_the_clean_face_eV": {"rev-vdW-DF2": 0.03, "r²SCAN+rVV10": 0.04, "optB88-vdW": 0.0, "RPBE": 0.16, "range": "0.16 eV, of values near zero (0.04 eV without RPBE)", "signs": "too near zero to tell"}, "in_rev-vdW-DF2": {"bonded": "O to 1 Ir", "bonded_on_the_clean_face": "O to 1 Ir", "bonds_to_the_slab_Å": {"O1–Ir(s)": [2.15]}, "own_bonds_Å": {"O1–C2": 1.24, "C2–H3": 1.1, "C2–O4": 1.3, "O4–H5": 1.03}, "bader_charge_e": -0.03, "bader_charges_e": {"O1": -1.1, "C2": 1.55, "H3": 0.09, "O4": -1.12, "H5": 0.55}, "work_function_eV": {"the_layer_alone": 4.12, "with_it": 3.9}, "wavenumbers_cm-1": "36 74 109 158 279 299 664 768 958 1133 1294 1342 1577 2645 3011", "to_the_nearest_spectators_Å": ["O1–H(l) 2.58", "O1–H(l) 2.58", "O4–H(l) 3.19"], "structure_Å": "O1 0.00 0.00 2.08; C2 1.10 0.23 2.61; H3 1.17 0.26 3.71; O4 2.23 0.45 2.02; H5 2.13 0.42 0.99; Ir(s) -0.23 -0.02 -0.06; H(l) -2.50 0.01 2.69; H(l) -1.18 -2.30 2.19; H(l) 4.36 2.83 2.11"}, "notes": ["Some of the clean face's values are from a cell of another width."], "run_times": ["a search for a fragment's layers with the learned potential PET-MAD (280 atoms): 9,107 s on 16 vCPUs (Intel Xeon).", "anneals by molecular dynamics, and relaxations with a learned potential, and not DFT (168 atoms): 125 s on one shared H100.", "relaxations with a learned potential, and not DFT, 2 runs (168 to 173 atoms): 2 to 3 s each on one shared H100.", "rev-vdW-DF2 relaxation of a slab in our DFT code, 8 runs (168 to 173 atoms): 484 to 1,137 s each on 16 vCPUs (AMD EPYC, Intel Xeon).", "rev-vdW-DF2 single point on a slab in our DFT code, with a search for lower electronic states, 5 runs (168 to 173 atoms): 85 to 1,089 s each on 16 vCPUs (AMD EPYC, Intel Xeon).", "a search for a fragment's poses with the learned potential PET-MAD (125 atoms): 1,403 s on 16 vCPUs (Intel Xeon).", "a search for a fragment's poses among spectators with the learned potential PET-MAD (173 atoms): 1,139 s on 16 vCPUs (Intel Xeon).", "r²SCAN+rVV10 single point on a slab in our DFT code, with a search for lower electronic states, 2 runs (168 to 173 atoms): 273 to 577 s each on 16 vCPUs (AMD EPYC, Intel Xeon).", "optB88-vdW single point on a slab in our DFT code, with a search for lower electronic states, 2 runs (168 to 173 atoms): 147 to 319 s each on 16 vCPUs (Intel Xeon).", "RPBE single point on a slab in our DFT code, with a search for lower electronic states, 2 runs (168 to 173 atoms): 91 to 106 s each on 16 vCPUs (AMD EPYC, Intel Xeon).", "rev-vdW-DF2 force constants of an adsorbate by finite differences in our DFT code (173 atoms): 1,383 s on 16 vCPUs (AMD EPYC)."]}